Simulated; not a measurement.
{"reaction": "Hf(MeCp)Br3 → Hf(MeCp)Br2 + Br", "what": "Loss of Br from tribromo(methylcyclopentadienyl)hafnium as a radical, in the gas", "ligands": {"MeCp": "methylcyclopentadienyl"}, "about": "Each species is calculated as one uncharged molecule in vacuum, in its lowest form found, whatever its form in a real solid, liquid or vapour. Molecules are chosen to fill series, and some have never been made.", "series": ["Loss of Br from M(MeCp)Br3 as a radical, in the gas", "Loss of X from Hf(MeCp)X3 as a radical, in the gas", "Loss of Br from HfBr3Z as a radical, in the gas"], "method": {"program": "The DFT code, in Gaussian basis sets, with all electrons and scalar relativity (X2C).", "structures": "Shapes, conformers and spins were searched with the learned potential OrbMol-v2. The lowest few of each spin were then relaxed in PBE0-D3(BJ), which also gave the harmonic vibrations. That used x2c-TZVPPall on C and H, and the energies' basis on other atoms.", "energies": "Single points on those structures, each with a search for lower electronic states, in x2c-TZVPPall (quadruple zeta from K on) with added diffuse functions, and with no counterpoise correction. Open shells are unrestricted, and so is a singlet where that lowers it. Each species has the spin that is lowest in ωB97M-V, which is the main method. ωB97M(2) is a double hybrid. Its second-order term can fail badly for a partly filled d shell, above all in the first row.", "CCSD(T)": "On restricted Hartree–Fock orbitals, in x2c-TZVPPall, plus MP2's change on going to x2c-QZVPPall with added diffuse functions. Hf to Hg instead have cc-pwCVTZ-PP and cc-pwCVQZ-PP, with core potentials. The valence is correlated, with any shells just under it, and the rest is frozen. It isn't extrapolated to a complete basis.", "thermal_terms": "An ideal gas at 1 bar, of rigid rotors with PBE0-D3(BJ)'s unscaled harmonic vibrations. The entropy of modes under about 100 cm⁻¹ is damped by Grimme's formula. Only one conformer counts, so entropies and free energies of floppy molecules are rough. All the methods share these terms, and the spin–orbit shift.", "charges_and_bond_orders": "Intrinsic charges and spin populations come from the DFT code's own form of intrinsic atomic orbitals, and bond orders are Wiberg–Mayer indices in similar orbitals.", "spin_orbit_coupling": "Its shift is that of self-consistent two-component PBE0, in a triple-zeta basis with spin–orbit core potentials on heavy atoms. A light degenerate radical has its first-order lowering instead, and a free F, Cl or Br atom has its hydride's shift plus that lowering (an atom's from the DFT code's built-in PBE atom)."}, "check_against_measurements": "This reaction counts as unchecked, as the check had too few cases like it. On 30 measured transition metals' bond enthalpies (nearly all to F, Cl or methyl, and none of them to Zr or Hf), ωB97M-V is off by a mean of 18 kJ/mol (4.8%), and passes the marks that were set beforehand.", "check_of_the_search": "Of 139 random reactions that were searched again, with 2.5 times the effort and other random starts, 0 of 263 species and 2 of 32 saddles came out over 4 kJ/mol lower. The largest fall in a barrier was 41 kJ/mol (13%). The reaction enthalpies moved by a mean of 0.1 kJ/mol (0.04%). That leaves out 1 whose repeat hadn't ended.", "products_less_reactants": {"enthalpy_at_298_K_kJ_per_mol": {"ωB97M-V": 410.3, "PBE0-D3(BJ)": 415.9, "r²SCAN-D4": 417.5, "ωB97M(2)": 424.0, "CCSD(T)": 422.8}, "agreement": "The 5 values agree on its sign. They span 14 kJ/mol, or 3% of ωB97M-V's.", "its_parts_kJ_per_mol": {"ωB97M-V electronic energy": 429.2, "spin–orbit shift": -15.8, "PBE0-D3(BJ) zero-point energy": -4.2, "heating to 298 K": 1.2}, "PBE0-D3(BJ)_entropy_at_298_K_J_per_mol_K": 146, "ωB97M-V_Gibbs_energy_at_1_bar_kJ_per_mol": {"298 K": 367, "500 K": 336, "700 K": 306}, "D3(BJ)_dispersion's_part_of_PBE0's_value_kJ_per_mol": 14.6}, "the_broken_bond_in_PBE0-D3(BJ)": {"ligand": "Br", "distances_Å": {"Hf–Br": 2.494}, "bond_order": 1.03, "relaxed_force_constant_N_per_m": 188, "ligand's_intrinsic_charge_e": -0.31, "ligand's_Bader_charge_e": -0.61, "electronic_energy_to_part_the_unrelaxed_fragments_kJ_per_mol": 468, "their_relaxation_afterwards_kJ_per_mol": {"the rest": -34, "the ligand": 0}}, "ceilings_on_the_rate": {"method": "A rough ceiling, as no path was searched: the equilibrium constant, times the rate at which the two products would rejoin if every collision of hard spheres 5 Å across did so, and at most kT/h. A barrier to rejoining, a change of spin or the need to line up makes the real rate lower, perhaps by powers of ten. It's the forward rate alone, in the high-pressure limit, so a small molecule at a reactor's pressure can be far slower, and a surface far faster. The rates aren't checked against measurements, and an error of 10 kJ/mol changes one 8-fold at 300 °C. The methods share their entropies, whose error can be tenfold too, and isn't in the spread.", "200 °C": {"log10_of_the_rate_per_s": {"ωB97M-V": -27.9, "PBE0-D3(BJ)": -28.5, "r²SCAN-D4": -28.7, "ωB97M(2)": -29.4, "CCSD(T)": -29.3}, "spread_across_methods_in_powers_of_ten": 1.5, "in_ωB97M-V": {"set_by": "the products' parting", "ΔH_kJ_per_mol": 410, "log10_of_the_prefactor_of_exp(−ΔH/RT)_per_s": 17.3}}, "300 °C": {"log10_of_the_rate_per_s": {"ωB97M-V": -20.0, "PBE0-D3(BJ)": -20.5, "r²SCAN-D4": -20.7, "ωB97M(2)": -21.3, "CCSD(T)": -21.2}, "spread_across_methods_in_powers_of_ten": 1.3, "in_ωB97M-V": {"set_by": "the products' parting", "ΔH_kJ_per_mol": 410, "log10_of_the_prefactor_of_exp(−ΔH/RT)_per_s": 17.3}}, "400 °C": {"log10_of_the_rate_per_s": {"ωB97M-V": -14.5, "PBE0-D3(BJ)": -14.9, "r²SCAN-D4": -15.1, "ωB97M(2)": -15.6, "CCSD(T)": -15.5}, "spread_across_methods_in_powers_of_ten": 1.1, "in_ωB97M-V": {"set_by": "the products' parting", "ΔH_kJ_per_mol": 409, "log10_of_the_prefactor_of_exp(−ΔH/RT)_per_s": 17.3}}}, "species": [{"species": "Hf(MeCp)Br3", "name": "tribromo(methylcyclopentadienyl)hafnium", "formula": "C6H7Br3Hf", "spin": "singlet", "starts_relaxed": {"by the learned potential": 24, "by DFT, until clearly higher": 3}, "in_PBE0-D3(BJ)": {"bonds_to_the_centre": [{"ligand": "MeCp", "count": 1, "binds": "by 5 of its 5 possible donor atoms", "distances_Å": {"Hf–C": [2.458, 2.459, 2.468, 2.469, 2.48]}, "sum_of_those_bonds'_orders": 1.31, "ligand's_intrinsic_charge_e": -0.17}, {"ligand": "Br", "count": 3, "distances_Å": {"Hf–Br": 2.493}, "bond_order": 1.03, "relaxed_force_constant_N_per_m": 188, "ligand's_intrinsic_charge_e": -0.31}], "angles_degrees": {"Br–Hf–Br": [104, 105], "Br–Hf–MeCp": [113, 114]}, "centre's_charge_e": {"intrinsic": 1.1, "Bader": 2.24}, "dipole_moment_D": 4.37, "highest_filled_level_eV": -7.55, "orbital_gap_eV": 5.72, "zero_point_energy_kJ_per_mol": 301.7, "entropy_at_298_K_J_per_mol_K": 492, "strongest_harmonic_infrared_bands_[cm⁻¹,km/mol]": [[246, 76], [369, 14], [841, 100], [905, 25], [3053, 15]], "atoms_Å": "Hf 0.000 0.000 0.000; C 2.295 -0.493 -0.761; C 1.434 -0.940 -1.792; C 1.354 -0.397 -3.178; C 0.675 -2.012 -1.261; C 1.060 -2.217 0.080; C 2.064 -1.275 0.391; H 2.989 0.329 -0.840; H 0.351 -0.515 -3.591; H 1.612 0.662 -3.203; H 2.050 -0.927 -3.832; H -0.090 -2.557 -1.792; H 0.639 -2.941 0.760; H 2.544 -1.154 1.350; Br 0.650 2.389 -0.291; Br -0.605 -0.230 2.403; Br -2.151 -0.203 -1.246"}}, {"species": "Hf(MeCp)Br2", "name": "dibromo(methylcyclopentadienyl)hafnium", "formula": "C6H7Br2Hf", "spin": "doublet", "⟨S²⟩_in_ωB97M-V": 0.752, "starts_relaxed": {"by the learned potential": 24, "by DFT, until clearly higher": 1}, "in_PBE0-D3(BJ)": {"bonds_to_the_centre": [{"ligand": "MeCp", "count": 1, "binds": "by 5 of its 5 possible donor atoms", "distances_Å": {"Hf–C": [2.409, 2.414, 2.424, 2.472, 2.498]}, "sum_of_those_bonds'_orders": 1.42, "ligand's_intrinsic_charge_e": -0.25}, {"ligand": "Br", "count": 2, "distances_Å": {"Hf–Br": 2.488}, "bond_order": 1.03, "relaxed_force_constant_N_per_m": 190, "ligand's_intrinsic_charge_e": -0.34}], "angles_degrees": {"Br–Hf–Br": [117], "Br–Hf–MeCp": [119, 124]}, "centre's_charge_e": {"intrinsic": 0.93, "Bader": 1.83}, "centre's_intrinsic_spin_population": 0.99, "dipole_moment_D": 3.64, "highest_filled_level_eV": -5.12, "orbital_gap_eV": 3.25, "zero_point_energy_kJ_per_mol": 297.5, "entropy_at_298_K_J_per_mol_K": 464, "strongest_harmonic_infrared_bands_[cm⁻¹,km/mol]": [[253, 40], [812, 61], [907, 16], [1051, 20], [3052, 18]], "atoms_Å": "Hf 0.000 0.000 0.000; C -1.719 0.709 -1.555; C -0.851 -0.087 -2.347; C -0.041 0.380 -3.508; C -0.900 -1.396 -1.831; C -1.800 -1.430 -0.736; C -2.333 -0.126 -0.588; H -1.913 1.761 -1.706; H -0.624 0.299 -4.429; H 0.254 1.424 -3.392; H 0.863 -0.217 -3.627; H -0.310 -2.228 -2.189; H -2.066 -2.300 -0.158; H -3.039 0.189 0.164; Br -0.425 0.956 2.257; Br 2.378 -0.431 -0.617"}}, {"species": "Br", "name": "bromine atom", "formula": "Br", "smiles": "[Br]", "spin": "doublet", "⟨S²⟩_in_ωB97M-V": 0.752}], "run_times": ["search over shapes, conformers and spins, with the learned potential OrbMol-v2, 2 runs (16 to 17 atoms): 76 to 82 s each on 4 vCPUs (AMD EPYC).", "PBE0-D3(BJ) relaxations and vibrations, in the DFT code (17 atoms): 573 s on 16 vCPUs (AMD EPYC).", "single points in four functionals, with PBE0's charges and bond orders, in the DFT code (17 atoms): 183 s on 16 vCPUs (AMD EPYC).", "PBE0-D3(BJ) relaxations and vibrations, in the DFT code (16 atoms): 1,832 s on 8 vCPUs (AMD EPYC).", "single points in four functionals, with PBE0's charges and bond orders, in the DFT code (16 atoms): 656 s on 8 vCPUs (AMD EPYC).", "PBE0-D3(BJ) relaxations and vibrations, in the DFT code (1 atoms): 7 s on 4 vCPUs (Intel Xeon).", "single points in four functionals, with PBE0's charges and bond orders, in the DFT code (1 atoms): 12 s on 4 vCPUs (Intel Xeon).", "PBE0 single points without and with spin–orbit coupling, in the DFT code, 2 runs (16 to 17 atoms): 50 to 262 s each on 8 vCPUs (AMD EPYC).", "CCSD(T) in a triple-zeta basis, and MP2 in a quadruple-zeta one, in the DFT code, 2 runs (16 to 17 atoms): 38 to 98 s each on one H200.", "PBE0 single points without and with spin–orbit coupling, in the DFT code (2 atoms): 3 s on 4 vCPUs (AMD EPYC).", "CCSD(T) in a triple-zeta basis, and MP2 in a quadruple-zeta one, in the DFT code (1 atoms): 4 s on 4 vCPUs (AMD EPYC).", "PBE0-D3(BJ) single points of the two unrelaxed fragments, in the DFT code (16 atoms): 62 s on 8 vCPUs (AMD EPYC)."]}